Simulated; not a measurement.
{"formula": "NiGeS3", "space_group": "C2/m", "property": "band gap", "method": {"name": "HSE06, without phonons or spin–orbit coupling, but for the values that name the coupling", "program": "dft", "known_error": "In our tests on eight compounds of Cr, Fe, Co or Ni without moments, HSE06's gap was always wider than the measured one, by 0.5 to 2.3 eV, about as much as it lay above plain r²SCAN's."}, "notes": ["HSE06's band edges were sought on its k-mesh, at points where the ground state's bands lie at or near their edges, and where its own levels pointed to a narrower gap. So a place that symmetry doesn't fix is usually taken from those bands, and is only rough.", "Coordinates of k are in the reciprocal axes of the conventional cell."], "values": {"band_gap_eV": 2.49, "gap_type": "indirect", "valence_top_at": "Γ", "conduction_bottom_at": "near k = (0.08, 0.23, 0.48)", "least_direct_gap_eV": 2.71, "least_direct_gap_at": "zone-boundary point k = (0, 0, 0.5)", "band_gap_with_spin_orbit_eV": 2.48}, "structure": {"cell": {"a": 14.129, "b": 3.339, "c": 8.877, "beta": 105.19}, "sites": [["Ni", "4i", 0.1152, 0, 0.4666], ["Ge", "4i", 0.4143, 0, 0.2013], ["S", "4i", 0.1293, 0, 0.9648], ["S", "4i", 0.3234, 0, 0.3742], ["S", "4i", 0.4225, 0, 0.6997]], "relaxed_in": "r²SCAN+rVV10", "starting_structure": "a guess, made by putting other elements into another crystal's structure, and relaxing or resizing it with learned potentials"}, "ground_state": {"method": "r²SCAN+rVV10", "program": "dft", "energy_above_hull_meV_per_atom": 32, "band_gap_eV": 0.98, "magnetic_order": "none"}, "notes_on_the_results": {"notes": ["The gap with spin–orbit coupling is HSE06's, less the 0.01 eV that the coupling takes from the gap in r²SCAN on this structure."]}, "run_times": {"this_property": ["HSE06 single point with band energies (10 atoms, 96 k-points, bands at 10 k-points): 36 s on 16 vCPUs (AMD EPYC).", "r²SCAN single point, 2 runs (10 atoms): 9 s (60 k-points) and 20 s (240 k-points) on 4 vCPUs (AMD EPYC).", "r²SCAN single point with band energies (10 atoms, 60 k-points, bands at 104 k-points): 8 s on 16 vCPUs (AMD EPYC).", "r²SCAN single point with band energies, 2 runs (10 atoms, 60 k-points): 12 s (bands at 27 k-points) and 16 s (bands at 41 k-points) on 4 vCPUs (AMD EPYC).", "r²SCAN+SOC single point with band energies (10 atoms, 60 k-points, with a search for the band edges over many further k-points): 15 s on 16 vCPUs (AMD EPYC).", "Together these used 20 vCPU-minutes.", "Of these, the runs added for a study of the band edges with spin–orbit coupling (methods run: r²SCAN, r²SCAN+SOC) used 9.9 vCPU-minutes.", "A calculation may also rest on runs that weren't added for it."]}}